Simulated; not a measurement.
{"formula": "ZnO", "space_group": "P6_3mc", "property": "sound speeds, the Debye temperature, and rough estimates of the thermal conductivity", "method": {"name": "Christoffel's equation for sound, starting from the crystal as relaxed in r²SCAN+D3", "program": "dft", "run_in": "r²SCAN+D3", "by_quantity": ["Debye temperature, longitudinal speed of sound, transverse speed of sound: r²SCAN+D3, from the elastic constants"], "in_general": "The elastic constants, from strained cells in the ground state's own method, give the speeds and the Debye temperature. Cahill's model gives the conductivity of a glass, and Slack's formula a rough one for the crystal, with no scattering calculated and the anharmonicity guessed from Poisson's ratio. In our test on 51 measured crystals, with r²SCAN's elastic constants, Slack's was typically off by a factor of 2.6, either way. The ground state's own program gives the stresses. Our own scripts fit the elastic constants to them, and apply the published formulas."}, "structure": {"cell": {"a": 3.225, "c": 5.191}, "sites": [["Zn", "2b", "1/3", "2/3", 0], ["O", "2b", "1/3", "2/3", 0.38]], "relaxed_in": "r²SCAN+D3", "starting_structure": "a measured one from the Crystallography Open Database"}, "values": {"longitudinal_sound_speed_of_a_polycrystal_in_km/s": 6.0, "shear_sound_speed_of_a_polycrystal_in_km/s": 2.66, "Debye_mean_of_the_sound_speeds_in_km/s": 3.0, "highest_sound_speed_in_any_direction_in_km/s": 6.2, "lowest_sound_speed_in_any_direction_in_km/s": 2.53, "acoustic_impedance_of_a_polycrystal_in_MRayl": 34.7, "Debye_temperature_from_the_elastic_constants_in_K": 393, "least_lattice_thermal_conductivity_at_300_K_by_Cahill's_model_in_W/(m_K)": 1.04, "lattice_thermal_conductivity_at_300_K_by_Slack's_formula_in_W/(m_K)": 3.8}, "notes_on_the_results": {"notes": ["Sound, from the elastic constants by the DFT code's r²SCAN+D3: in a polycrystal 6.00 km/s lengthwise and 2.66 in shear, from a bulk modulus of 154 GPa, a shear modulus of 40.8 GPa and a density of 5.78 g/cm³. Its acoustic impedance is 34.7 MRayl.", "The three waves' speeds in km/s are 6.06, 2.61 and 2.53 along a; 6.20, 2.53 and 2.53 along c. Over all directions they range from 2.53 to 6.20.", "Debye temperature: 393 K, from a mean speed of 3.00 km/s, which is over the single crystal's directions and weights the slowest waves most.", "Cahill's model gives 1.04 W/(m K) at 300 K for the conductivity that its lattice would have as a glass, which is roughly the least that it could have.", "Slack's formula gives 3.8 W/(m K) at 300 K, for 4 atoms in the primitive cell and a Grüneisen parameter of 2.39, which is only guessed from Poisson's ratio, 0.38. No scattering of phonons was calculated."]}, "run_times": {"this_calculation": ["r²SCAN+D3 relaxation in a fixed cell for the elastic constants, 4 runs (4 atoms, 486 k-points, 4 steps): 29 to 71 s each on 4 vCPUs (Intel Xeon), summing to 3.3 min."]}}